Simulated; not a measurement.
{"formula": "Li5NiOF5", "space_group": "P4/mmm", "property": "effective masses", "method": {"name": "r²SCAN+U without spin–orbit coupling or phonons, as the bare bands' conductivity masses, averaged over each edge's carriers at 300 K", "program": "The DFT code and BoltzTraP2 26.3.1"}, "notes": ["A carrier's mass is the harmonic mean over directions.", "The distance to the next band is the least at one k-point, among the states within 0.1 eV of the edge.", "The masses are averaged over magnetic domains.", "The moments are held in their order, which a real crystal may have lost at 300 K. Another order, even of nearly the same energy, can halve or double a heavy mass.", "Values are capped at 50 mₑ. A heavier mass is only rough, and the interpolation's noise can make it far too light.", "These masses can depend strongly on the U, and with the same U two codes differed by a quarter in one of our tests. Real carriers in such a crystal may hop as small polarons, which are left out.", "The remaining notes are on the crystal's structure and ground state.", "In our tests on five chlorides and bromides, the gap in r²SCAN with a U was up to 1.5 eV too narrow. We have tested no fluoride, whose gap may be several eV too narrow.", "r²SCAN+U can choose the wrong magnetic order, or give one to a crystal that really has none."], "caution": "Some of these results are doubtful; see the notes after them.", "values": {"electron_mass_mₑ": 24, "electron_masses_by_direction_mₑ": {"in the ab plane": 16, "along c": "over 50"}, "electron_density_of_states_mass_mₑ": 11, "effective_density_of_conduction_states_at_300_K_per_cm3": 9.6e+20, "distance_to_the_next_conduction_band_of_its_spin_eV": 0.16, "hole_mass_mₑ": 0.85, "hole_masses_by_direction_mₑ": {"in the ab plane": 0.57, "along c": "over 50"}, "hole_density_of_states_mass_mₑ": 1.6, "effective_density_of_valence_states_at_300_K_per_cm3": 5e+19, "distance_to_the_next_valence_band_of_its_spin_eV": 0.79}, "structure": {"cell": {"a": 2.862, "c": 12.144}, "sites": [["Li", "1a", 0, 0, 0], ["Li", "2g", 0, 0, 0.33], ["Li", "2h", 0.5, 0.5, 0.162], ["Ni", "1d", 0.5, 0.5, 0.5], ["O", "1b", 0, 0, 0.5], ["F", "1c", 0.5, 0.5, 0], ["F", "2g", 0, 0, 0.1631], ["F", "2h", 0.5, 0.5, 0.3244]], "relaxed_in": "r²SCAN+U (U = 2.4 eV on Ni)", "starting_structure": "a calculated one from the Materials Project"}, "ground_state": {"method": "r²SCAN+U", "program": "dft", "energy_above_hull_meV_per_atom": 37, "magnetic_order": "antiferromagnetic"}, "notes_on_the_results": {"notes": ["Electrons: 16.3 mₑ in the ab plane and 6100 along c, with a harmonic mean of 24.4. Their density-of-states mass, with all bands and valleys, is 11.3 mₑ. At the edge's own wavevector, the next band of its spin lies 1.05 eV higher. Among the states within 0.1 eV of the edge, that vertical distance falls to about 0.16 eV.", "Holes: 0.57 mₑ in the ab plane and over 100000 along c, with a harmonic mean of 0.85. Their density-of-states mass, with all bands and valleys, is 1.58 mₑ. At the edge's own wavevector, the next band of its spin lies 1.01 eV lower. Among the states within 0.1 eV of the edge, that vertical distance falls to about 0.79 eV.", "The magnetic cell is twice as large as the crystal's primitive cell. That folds the bands, so the next band can be the same one, brought from another wavevector."], "on_the_method": {"known_error": "We have no test on magnets or on bands as narrow as its electrons', whose masses depend strongly on the functional and the U, and whose real carriers often hop as small polarons."}}, "run_times": {"this_property": ["r²SCAN+U single point with band energies, 6 runs (24 atoms, 200 k-points, spin-polarised): from 14 s (bands at 1 k-point) to 59 s (bands at 320 k-points) on 16 vCPUs (Intel Xeon), summing to 3.9 min.", "BoltzTraP2, band interpolation and Boltzmann transport (24 atoms, 6 bands, 332 irreducible k-points): 4 s on 4 vCPUs (AMD EPYC).", "Together these used 62 vCPU-minutes."]}}